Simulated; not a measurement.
{"formula": "Cr2Am(P2O7)2", "space_group": "P-1", "property": "band gap", "method": {"name": "HSE06, without phonons or spin–orbit coupling", "program": "our DFT code", "known_error": "We have no test on such magnets, and in our tests on four magnetic dioxides of actinides HSE06 missed the measured gap by 0.3 eV on average."}, "notes": ["Whether the gap is direct is judged in the zone of the magnetic cell, which is twice as large as the crystal's primitive cell and folds its bands.", "With americium this gap may depend on the code: in our one test, of its diiodide, VASP's was 0.4 eV narrower than our DFT code's.", "HSE06 can hold up moments and open a false gap in a compound that is really a metal, as many with one d electron or a mixed valence are.", "HSE06 with spin–orbit coupling isn't set up here for magnets.", "Spin–orbit coupling, which is left out, may change this gap.", "The remaining notes are on the crystal's structure and ground state.", "Nearly all the compounds of Am from which the hull is built are copies of like elements' compounds, so a missing competing phase is likelier than usual.", "A partly filled 5f shell has several states in r²SCAN, and a calculation can end in one that is up to 0.1 eV per atom above the lowest, with another gap and another ranking of the magnetic orders. In our tests against measurement, r²SCAN bound trivalent americium too weakly, by about 0.8 eV for each Am atom, and tetravalent by 0.4. So it can make americium divalent where it really isn't.", "The ground state's moments on americium are the spins alone, without the orbital moments that spin–orbit coupling brings. In trivalent americium, the usual kind, the orbital moment cancels the spin, so americium may really have no moment.", "r²SCAN puts the filled 5f levels of americium too high and the empty ones too low, so the real gap may be much wider than r²SCAN's, as it was by 1.5 to 2 eV in our tests of three dioxides.", "The ground state's band edges weren't searched for again with spin–orbit coupling, so its gap with that may be too wide. The ground state's two gaps alone don't show whether spin–orbit coupling has inverted the bands.", "r²SCAN+U can choose the wrong magnetic order, or give one to a crystal that really has none."], "values": {"band_gap_eV": 1.81, "gap_type": "direct", "least_direct_gap_eV": 1.81, "band_gap_with_spin_orbit_eV": null, "sizes_of_the_largest_moments_within_atomic_spheres_μB": {"Am": 6.5, "Cr": 2.45}}, "structure": {"cell": {"a": 6.102, "b": 6.136, "c": 7.694, "alpha": 95.84, "beta": 102.16, "gamma": 106.31}, "sites": [["Cr", "2i", 0.3747, 0.6974, 0.2223], ["Am", "1a", 0, 0, 0], ["P", "2i", 0.179, 0.4565, 0.8045], ["P", "2i", 0.4739, 0.2493, 0.3346], ["O", "2i", 0.0724, 0.6979, 0.2735], ["O", "2i", 0.2059, 0.6446, 0.9607], ["O", "2i", 0.2627, 0.5891, 0.6499], ["O", "2i", 0.3012, 0.3643, 0.236], ["O", "2i", 0.3295, 0.2991, 0.8519], ["O", "2i", 0.4278, 0.0258, 0.2069], ["O", "2i", 0.4557, 0.2249, 0.5228]], "relaxed_in": "r²SCAN+U (U = 1 eV on Cr)", "starting_structure": "a guess, made by putting other elements into another crystal's structure, with its cell estimated from like compounds, by learned potentials and a fit to DFT's volumes"}, "ground_state": {"method": "r²SCAN+U", "program": "our DFT code", "energy_above_hull_meV_per_atom": 25, "band_gap_eV": 0.44, "band_gap_with_spin_orbit_eV": 0.12, "magnetic_order": "antiferromagnetic"}, "run_times": {"this_property": ["Our DFT code, HSE06 single point with band energies (42 atoms, 18 k-points, bands at 7 k-points, spin-polarised): 27 min on 32 vCPUs (AMD EPYC).", "Our DFT code, PBEsol+U single point (42 atoms, 8 k-points, spin-polarised): 21 s on 4 vCPUs (AMD EPYC).", "Our DFT code, HSE06 single point (42 atoms, 18 k-points, spin-polarised): 5.2 min on 32 vCPUs (AMD EPYC).", "Together these used 17 vCPU-hours."]}}